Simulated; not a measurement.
{"formula": "Zr6Co2Ga", "space_group": "Immm", "property": "plasma frequency and Fermi velocity", "method": {"name": "r²SCAN", "program": "The DFT code and BoltzTraP2 26.3.1", "known_error": "In our tests on 28 metals, its plasma frequencies missed the measured ones by 13% in the median and were mostly too high, most of all in the magnets Fe and FeSn, at 1.7 and 2.6 times the measured."}, "notes": ["BoltzTraP2 interpolated the bands from 729 irreducible k-points. The sums over the Fermi surface are at 300 K, without spin–orbit coupling. The plasma frequency is Drude's, unscreened. All electrons are taken to have one mean free path λ, which isn't calculated. Correlations that make electrons heavier are left out.", "These are the figures of the magnetic order that is given, and can change much with that order.", "The remaining notes are on the crystal's structure and ground state.", "r²SCAN puts the magnetic metals Cr, Fe and Co too low in energy beside many of their compounds, so one that has been made can seem unstable, most of all where that element is among its competing phases.", "r²SCAN can give a metal moments that are too large, or that the real one lacks, and can choose the wrong order."], "structure": {"cell": {"a": 8.462, "b": 8.583, "c": 9.688}, "sites": [["Zr", "8l", 0, 0.3009, 0.2329], ["Zr", "8m", 0.1948, 0, 0.1711], ["Zr", "8n", 0.2986, 0.3176, 0], ["Co", "4g", 0, 0.1552, 0], ["Co", "4i", 0, 0, 0.37], ["Ga", "2b", 0, 0.5, 0.5], ["Ga", "2d", 0.5, 0, 0.5]], "relaxed_in": "r²SCAN", "starting_structure": "a calculated one from the Alexandria database"}, "values": {"plasma_frequency_eV": 1.62, "rms_fermi_velocity_1e5_m_per_s": 1.69, "resistivity_times_mean_free_path_1e-16_ohm_m2": 34.3, "lowest_plasma_frequency_eV": 1.5, "highest_plasma_frequency_eV": 1.69, "resistivity_times_mean_free_path_along_best_axis_1e-16_ohm_m2": 32.6, "resistivity_times_mean_free_path_along_worst_axis_1e-16_ohm_m2": 37.7}, "ground_state": {"method": "r²SCAN", "program": "dft", "energy_above_hull_meV_per_atom": 104, "magnetic_order": "antiferromagnetic"}, "notes_on_the_results": {"notes": ["The plasma frequency is 1.69 eV along c, 1.67 along a and 1.50 along b, with a root mean square of 1.62. On their own k-mesh, these sums have 0.69 states per eV and atom at the Fermi level.", "The resistivity times λ is 32.6 × 10⁻¹⁶ Ω m² along c, 33.2 along a and 37.7 along b, with a harmonic mean of 34.3."]}, "run_times": {"this_property": ["r²SCAN single point with band energies, 8 runs (18 atoms, 256 k-points, spin-polarised): from 2.5 min (bands at 46 k-points) to 10 min (bands at 320 k-points) on 16 vCPUs (Intel Xeon), summing to 52 min.", "BoltzTraP2, band interpolation and Boltzmann transport, 4 runs (18 atoms, 30 bands): from 5 s (46 irreducible k-points) to 11 s (729 irreducible k-points) on 4 vCPUs (AMD EPYC), summing to 28 s.", "Together these used 14 vCPU-hours."]}}